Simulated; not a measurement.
{"formula": "TlBaNpCl6", "space_group": "P-31c", "property": "magnetic ordering temperature, exchange couplings and magnons", "method": {"name": "r²SCAN+U (U = 1 eV on Np) fit to collinear orders' energies, with a classical Monte Carlo", "program": "The DFT code and UppASD 6.0.2", "known_error": "Our tests had too few crystals with such spins to give its error."}, "notes": ["These values belong to the calculated collinear order, which may well not be the real one, and another order would have others.", "The couplings are from the energies of collinear orders, with the relaxed crystal held. 9 runs were made, in cells of up to 36 atoms. The k-meshes have 9 to 18 points.", "The remaining notes are on the crystal's structure and ground state.", "The ground state's moments on neptunium are the spins alone, without the orbital moments that spin–orbit coupling brings. The real moments on neptunium, and their order, may be quite different, or they may vanish.", "With spin–orbit coupling a gap in r²SCAN+U is usually too narrow, so it needn't be nearer the real one than the gap without.", "r²SCAN+U can choose the wrong magnetic order, or give one to a crystal that really has none."], "caution": "Some of these results are doubtful; see the notes after them.", "values": {"curie_temperature_K": null}, "structure": {"cell": {"a": 7.822, "c": 12.342}, "sites": [["Tl", "2b", 0, 0, 0], ["Ba", "2c", "1/3", "2/3", 0.25], ["Np", "2d", "2/3", "1/3", 0.25], ["Cl", "12i", 0.03, 0.3733, 0.6301]], "relaxed_in": "r²SCAN+U (U = 1 eV on Np)", "starting_structure": "a calculated one from the Alexandria database"}, "ground_state": {"method": "r²SCAN+U", "program": "dft", "energy_above_hull_meV_per_atom": 93, "magnetic_order": "ferromagnetic", "kind_of_order_is_decided_in_this_method": false}, "notes_on_the_results": {"notes": ["The fit is too poor for any of the figures below to be given as a value. Such a misfit comes from couplings of more than two spins, from orbitals that are filled differently in different orders, or from longer couplings than could be fitted.", "They are fitted to E = −Σ J e·e over pairs of unit vectors, so a positive J favours parallel spins. There are 2 couplings, out to 7.8 Å, which take in those of longer bonds. Of the couplings, 1 is too small to tell from none, and taken as none. The fit misses the energies by 0.01 meV per spin, where those energies span 0.02 meV per spin. The spins are Np 4.0 μB, by the orders' net moments. Spin–orbit coupling is left out, and the functional describes the f moments of Np badly, so what follows may be far from the truth.", "No coupling reaches 0.01 meV, so its spins are as good as free, and there are no values.", "The remaining notes are on the crystal's structure and ground state.", "The magnetic order is undecided, since the lowest states are too close to rank with confidence. The spins lie 7.6 Å or more apart and hardly couple, so they would be paramagnetic at all but the lowest temperatures."]}, "run_times": {"this_property": ["r²SCAN+U single point, 2 runs (18 atoms, 18 k-points, spin-polarised): 85 s to 2.6 min each on 4 vCPUs (Intel Xeon).", "r²SCAN+U single point, 7 runs (36 atoms, spin-polarised): from 38 s to 66 s (both of those: 9 k-points) on 16 vCPUs (Intel Xeon), summing to 6.2 min.", "Together these used 1.9 vCPU-hours."]}}